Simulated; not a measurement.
{"formula": "Rh2CrSn", "space_group": "P4/mmm", "property": "band gap", "method": {"name": "HSE06, without phonons or spin–orbit coupling", "program": "dft", "known_error": "In our tests HSE06 closed several narrow gaps, of up to 0.3 eV, and an optical one of 0.75 eV. A zero can also be false where the real crystal has a lower symmetry."}, "notes": ["The remaining notes are on the crystal's structure and ground state.", "r²SCAN puts the magnetic metals Cr, Fe and Co too low in energy beside many of their compounds, so one that has been made can seem unstable, most of all where that element is among its competing phases.", "r²SCAN can give a metal moments that are too large, or that the real one lacks, and can choose the wrong order."], "caution": "The crystal's structure or ground state is in some doubt; see the notes after the results.", "values": {"band_gap_eV": 0.0}, "structure": {"cell": {"a": 4.164, "c": 3.538}, "sites": [["Rh", "2e", 0, 0.5, 0.5], ["Cr", "1a", 0, 0, 0], ["Sn", "1c", 0.5, 0.5, 0]], "relaxed_in": "r²SCAN", "starting_structure": "a calculated one from the Alexandria database"}, "ground_state": {"method": "r²SCAN", "program": "dft", "energy_above_hull_meV_per_atom": 69, "band_gap_eV": 0.0, "band_gap_with_spin_orbit_eV": 0.0, "magnetic_order": "antiferromagnetic"}, "notes_on_the_results": {"notes": ["The remaining notes are on the crystal's structure and ground state.", "The crystal lies 69 meV per atom above another structure of this formula, one from the Materials Project in space group I4/mmm."]}, "run_times": {"this_property": ["HSE06 single point with band energies (8 atoms, 5×5×5 k-mesh, bands at 9 k-points, spin-polarised): 51 s on 16 vCPUs (Intel Xeon).", "HSE06 single point (8 atoms, 5×5×5 k-mesh, spin-polarised): 35 s on 16 vCPUs (Intel Xeon).", "Together these used 23 vCPU-minutes."]}}